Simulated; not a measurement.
{"formula": "YVMnSi2", "space_group": "I-4m2", "property": "magnetocrystalline anisotropy and orbital moments", "method": {"name": "r²SCAN with spin–orbit coupling, in the projected form, by second variation, summed by tetrahedra", "program": "dft", "known_error": "On 20 ferromagnetic metals in our tests, given their measured structures and orders, it had the measured easy direction for 16 and the anisotropy constant within a factor of two for 10, but another order can reverse its sign. r²SCAN has no unique form for spins that can tilt. On 60 random magnets with small cells, in the DFT code but with smearing, older PAW data and coarser k-meshes, the spin–orbit part in its multicollinear form, which we trust less, differed from the projected form's by a median of 21%, and had the other sign for 6. In the projected form, second variation came within 10% of self-consistent runs for 56 of the 58 of those that had both."}, "notes": ["In the calculated order, spins are opposed in all of the Mn–V pairs at 2.80 Å and in none of the Mn–Mn pairs at 3.96 Å. The real crystal's pattern can be another.", "The anisotropy is for 0 K, and includes the dipolar energy. We haven't tested the orbital moments against measurements.", "The remaining notes are on the crystal's structure and ground state.", "r²SCAN can give a metal moments that are too large, or that the real one lacks, and can choose the wrong order."], "structure": {"cell": {"a": 3.959, "c": 10.742}, "sites": [["Y", "2a", 0, 0, 0], ["V", "2c", 0, 0.5, 0.25], ["Mn", "2d", 0, 0.5, 0.75], ["Si", "4e", 0, 0, 0.3886]], "relaxed_in": "r²SCAN", "starting_structure": "a calculated one from the Alexandria database"}, "values": {"anisotropy_constant_MJ_per_m3": 0.44, "anisotropy_energy_meV_per_magnetic_atom": 0.12, "easy_axis": "c", "direction_is_clear_of_the_k_point_error": true, "spin_magnetisation_T": 0.11, "orbital_moments_μB": {"spins along c": {"Y": -0.005, "V": -0.035, "Mn": 0.016}, "spins along a": {"Y": -0.007, "V": -0.026, "Mn": 0.014}}}, "ground_state": {"method": "r²SCAN", "program": "dft", "energy_above_hull_meV_per_atom": 18, "magnetic_order": "ferrimagnetic"}, "notes_on_the_results": {"notes": ["Spin–orbit coupling is added to the collinear state by second variation. In r²SCAN the spin moments within atomic spheres are Y −0.09, V −1.70, Mn 3.09 μB. The magnetic atoms are taken to be those of V and Mn.", "The easy axis is c. Spins at right angles to it, along a, cost 0.116 meV per magnetic atom more, so K = 0.44 MJ/m³, to within about 0.01 from the k-points and how they are summed.", "In meV per magnetic atom, the energy along a less that along c is made of +0.081 from spin–orbit coupling in second variation with smearing, +0.006 from removing the smearing and +0.029 from the dipolar fields between the atoms (without a sample's shape). Half the change in each element's spin–orbit energy is Y +0.016, V +0.042, Mn +0.022, Si +0.001. That splits what two elements cause together equally between them, and would add up to the first part if second order were exact.", "Orbital moments are means over a site's atoms, projected on orthogonalised (Löwdin) atomic orbitals, in second variation, and positive where parallel to the atom's spin.", "The anisotropy field 2|K|/M would be 9.9 T and the hardness 6.65, but no field, magnetic hardness or energy product is given as a value where μ₀M is under 0.2 T.", "The dipolar part is summed over the spin density of the run without spin–orbit coupling. It leaves out each atom's field on itself, taking an atom to be all the points that lie nearest to it. With touching spheres as the atoms, it would be +0.031 meV per magnetic atom, in place of +0.029.", "In its projected form, r²SCAN sees the spin density only along the direction that is being tested, so a tilt of the spins away from that direction has no exchange field.", "The finest k-mesh has 4,096 points. The directions' energies are summed on it by tetrahedra, which have no smearing but converge more slowly with the k-mesh. The density, the spin and orbital moments and the elements' shares have a Gaussian smearing of 0.1 eV. The PAW data and the cutoff, of 528 eV, are the defaults of the DFT code."]}, "run_times": {"this_property": ["r²SCAN single point (5 atoms, 512 k-points, spin-polarised): 15 s on 4 vCPUs (Intel Xeon).", "NumPy and SciPy, dipolar sum over the spin density: 2 s on 4 vCPUs (Intel Xeon).", "r²SCAN single point with force-theorem magnetic anisotropy, continued from the converged state, 2 runs (5 atoms, 512 k-points, spin-polarised): 29 s and 94 s (4,096-point k-mesh for the non-self-consistent bands) on 4 vCPUs (Intel Xeon).", "Together these used 9.3 vCPU-minutes."]}}